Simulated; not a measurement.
{"formula": "Ga2ZrF6", "space_group": "C2/m", "property": "electric field gradients and quadrupole couplings", "method": {"name": "r²SCAN+rVV10", "program": "dft", "known_error": "In our tests on 74 crystals, 83 quadrupole couplings of various elements lay typically 10% from the measured ones, and within 25% four times in five, though small ones can be far off."}, "notes": ["The gradients are for atoms at rest. Vzz is the tensor's principal value of largest size. A coupling is the size of eQVzz/h, for the isotope's tabulated quadrupole moment Q (Stone, IAEA, INDC(NDS)-0833, 2021). A site's number counts its element's sites in the structure's order.", "The remaining notes are on the crystal's structure and ground state.", "The gap of a halide in r²SCAN+rVV10 is typically 25 to 35% too narrow, by our tests."], "caution": "Some of these results are doubtful; see the notes after them.", "structure": {"cell": {"a": 9.456, "b": 5.629, "c": 5.795, "beta": 89.65}, "sites": [["Ga", "4i", 0.342, 0, 0.4289], ["Zr", "2a", 0, 0, 0], ["F", "4i", 0.135, 0, 0.2667], ["F", "8j", 0.1139, 0.2543, 0.8385]], "relaxed_in": "r²SCAN+rVV10", "starting_structure": "a calculated one from the Alexandria database"}, "values": {"sites": {"Ga": {"Vzz_1e21_V_per_m2": -5.98, "asymmetry": 0.23, "Vzz_axis": "at 47° to its shortest bond (to F)", "isotope": "69Ga", "quadrupole_coupling_size_MHz": 24.7, "highest_NQR_line_MHz": 12.5}, "Zr": {"Vzz_1e21_V_per_m2": -1.65, "asymmetry": 0.83, "isotope": "91Zr", "quadrupole_coupling_size_MHz": 7.01, "highest_NQR_line_MHz": 1.91}, "F1": {"Vzz_1e21_V_per_m2": 5.8, "asymmetry": 0.08}, "F2": {"Vzz_1e21_V_per_m2": 6.48, "asymmetry": 0.05}}}, "ground_state": {"method": "r²SCAN+rVV10", "program": "dft", "energy_above_hull_meV_per_atom": 177, "magnetic_order": "none"}, "notes_on_the_results": {"notes": ["By Löwdin's projections, Ga's p orbital along the axis of Vzz holds 0.36 electrons, and the two across it 0.28 each on average. These counts move charge from anions to cations, so they compare only between sites with like neighbours, and to about 0.03 electron. In our tests an imbalance of under 0.2 electron followed the gradient poorly.", "Where the asymmetry is near 1, Vzz's sign and axis say little."]}, "run_times": {"this_property": ["r²SCAN+rVV10 single point with electric field gradients (9 atoms, 240 k-points): 14 s on 4 vCPUs (AMD EPYC).", "r²SCAN+rVV10 single point (9 atoms, 240 k-points): 19 s on 4 vCPUs (AMD EPYC).", "Together these used 2.2 vCPU-minutes."]}}